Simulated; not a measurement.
{"formula": "Zr3TiAs2P2", "space_group": "P3m1", "property": "plasma frequency and Fermi velocity", "method": {"name": "r²SCAN", "program": "The DFT code and BoltzTraP2 26.3.1", "known_error": "In our tests on 28 metals, its plasma frequencies missed the measured ones by 13% in the median and were mostly too high, most of all in the magnets Fe and FeSn, at 1.7 and 2.6 times the measured."}, "notes": ["BoltzTraP2 interpolated the bands from 3328 irreducible k-points. The sums over the Fermi surface are at 300 K, without spin–orbit coupling. The plasma frequency is Drude's, unscreened. All electrons are taken to have one mean free path λ, which isn't calculated. Correlations that make electrons heavier are left out."], "values": {"plasma_frequency_eV": 2.75, "rms_fermi_velocity_1e5_m_per_s": 4.18, "resistivity_times_mean_free_path_1e-16_ohm_m2": 29.6, "lowest_plasma_frequency_eV": 2.02, "highest_plasma_frequency_eV": 3.06, "resistivity_times_mean_free_path_along_best_axis_1e-16_ohm_m2": 24.7, "resistivity_times_mean_free_path_along_worst_axis_1e-16_ohm_m2": 48.6}, "structure": {"cell": {"a": 3.711, "c": 12.516}, "sites": [["Zr", "1a", 0, 0, 0], ["Zr", "1a", 0, 0, 0.2829], ["Zr", "1b", "1/3", "2/3", 0.5139], ["Ti", "1b", "1/3", "2/3", 0.784], ["As", "1a", 0, 0, 0.6559], ["As", "1b", "1/3", "2/3", 0.1412], ["P", "1c", "2/3", "1/3", 0.3984], ["P", "1c", "2/3", "1/3", 0.8827]], "relaxed_in": "r²SCAN", "starting_structure": "a calculated one from the Open Quantum Materials Database"}, "ground_state": {"method": "r²SCAN", "program": "dft", "energy_above_hull_meV_per_atom": 11, "magnetic_order": "none"}, "notes_on_the_results": {"notes": ["The plasma frequency is 3.06 eV in the ab plane and 2.02 along c, with a root mean square of 2.75. On their own k-mesh, these sums have 0.31 states per eV and atom at the Fermi level.", "The resistivity times λ is 24.7 × 10⁻¹⁶ Ω m² in the ab plane and 48.6 along c, with a harmonic mean of 29.6."]}, "run_times": {"this_property": ["r²SCAN single point with band energies (8 atoms, 432 k-points, bands at 77 k-points): 19 s on 4 vCPUs (AMD EPYC).", "r²SCAN single point with band energies, 9 runs (8 atoms, 432 k-points): from 12 s (bands at 184 k-points) to 43 s (bands at 1,664 k-points) on 16 vCPUs (AMD EPYC), summing to 3.6 min.", "BoltzTraP2, band interpolation and Boltzmann transport, 4 runs (8 atoms, 8 bands): from 5 s (77 irreducible k-points) to 10 s (1,176 irreducible k-points) on 4 vCPUs (Intel Xeon), summing to 25 s.", "BoltzTraP2, band interpolation and Boltzmann transport (8 atoms, 8 bands, 3,328 irreducible k-points): 52 s on 32 vCPUs (AMD EPYC).", "Together these used 88 vCPU-minutes."]}}